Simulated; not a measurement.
{"formula": "Rb2MoO4", "space_group": "Pnma", "property": "elastic stiffness", "method": {"name": "r²SCAN, from the stresses under small strains with the atoms relaxed, at 0 K", "program": "dft", "known_error": "In our tests of r²SCAN on semiconductors and insulators without moments, the bulk modulus was typically 6% from the measured one (167 crystals), and the shear modulus 4%, mostly too high (57)."}, "notes": ["The remaining notes are on the crystal's structure and ground state.", "A real form can lie above another if it is made at high pressure or temperature. DFT can also misrank two forms, as r²SCAN puts rutile above anatase, and hcp Co above bcc.", "In a wide-gap oxide of Ti, V, Nb, Ta, Mo or W, the gap in r²SCAN is typically 0 to 15% below the measured edge of absorption, by our tests."], "caution": "Some of these results are doubtful; see the notes after them.", "values": {"bulk_modulus_GPa": null, "shear_modulus_GPa": null, "young_modulus_GPa": null, "poisson_ratio": null, "elastically_stable": null, "elastic_constants_GPa": null, "density_g_per_cm3": 3.84}, "measured": ["Measured: density 3.831 g/cm³ (II, orthorhombic, Pmcn setting, X-ray powder diffraction)."], "structure": {"cell": {"a": 8.115, "b": 6.341, "c": 11.11}, "sites": [["Rb", "4c", 0.0006, 0.25, 0.2078], ["Rb", "4c", 0.3364, 0.25, 0.925], ["Mo", "4c", 0.282, 0.25, 0.5806], ["O", "4c", 0.1892, 0.25, 0.4357], ["O", "4c", 0.4985, 0.25, 0.5678], ["O", "8d", 0.2154, 0.0222, 0.6586]], "relaxed_in": "r²SCAN", "starting_structure": "a calculated one from the Materials Project"}, "ground_state": {"method": "r²SCAN", "program": "dft", "energy_above_hull_meV_per_atom": 7, "magnetic_order": "none"}, "notes_on_the_results": {"notes": ["A strain of about 1% moves atoms by up to 0.27 Å, too far for the stresses to be taken as linear in it, so there are no reliable elastic constants. The crystal is very soft along that motion, or unstable. Atoms of the site O1, counting that element's sites in the structure's order, move furthest, one of them roughly along b, under the strain ε₁ = −1%, ε₄ = −1.5% (x along a and y in the plane of a and b).", "A linear fit to the stresses all the same gives, in GPa, C₁₁ = 50.6, C₁₂ = 10.3, C₁₃ = 16.0, C₂₂ = 29.8, C₂₃ = 18.0, C₃₃ = 40.7, C₄₄ = −15.9, C₅₅ = 13.5, C₆₆ = 8.9 (atoms relaxed under strains of about 1%, x along a and y in the plane of a and b). By those the crystal would be mechanically unstable, but such a fit can't show that it is. These numbers may be far off, and don't count as results.", "The remaining notes are on the crystal's structure and ground state.", "The crystal lies 7 meV per atom above another structure of this formula, a measured one (COD 2107023) in space group C2/m."]}, "run_times": {"this_property": ["r²SCAN relaxation in a fixed cell for the elastic constants, 6 runs (28 atoms, 36 k-points): from 44 s (5 steps) to 2.2 min (7 steps) on 4 vCPUs, summing to 8.8 min."]}}